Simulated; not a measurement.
{"formula": "Er3Al5O12", "space_group": "Ia-3d", "property": "Bader charges", "method": {"name": "r²SCAN, with Bader's analysis of the density", "program": "our DFT code", "known_error": "In our tests on ten compounds of lanthanides with 4f in the core, our DFT code's charge on the lanthanide was 0.03 to 0.08 e higher than VASP's, and no other element's differed by more."}, "notes": ["A Bader charge is not an oxidation state: in a salt it's usually smaller, and in an alloy it also counts how the atoms share the space.", "Our own script averages the atoms' charges, and gives any maximum of the density on a bond between two like atoms of a non-metal or metalloid to those atoms.", "The remaining notes are on the crystal's structure and ground state.", "Er is calculated as trivalent, with its 4f electrons held in the core, so their moment and levels are left out. Its PAW file is pslibrary's, regenerated with an added f projector that was set by agreement with VASP.", "The gap in r²SCAN is usually too narrow, but the 4f levels that are left out, above all Pr's and Tb's, can really lie inside a wide gap, and make the real one narrower still."], "values": {"mean_charges_e": {"Er": 2.22, "Al": 2.57, "O": -1.63}, "mean_basin_volumes_Å3": {"Er": 12.0, "Al": 3.4, "O": 13.3}}, "structure": {"cell": {"a": 11.932}, "sites": [["Er", "24c", 0.125, 0, 0.25], ["Al", "16a", 0, 0, 0], ["Al", "24d", 0.375, 0, 0.25], ["O", "96h", 0.0301, 0.0517, 0.6493]], "relaxed_in": "r²SCAN", "starting_structure": "a measured one from the Crystallography Open Database"}, "ground_state": {"method": "r²SCAN", "program": "our DFT code", "energy_above_hull_meV_per_atom": 0, "magnetic_order_without_4f_moments": "none"}, "run_times": {"this_property": ["Our DFT code, r²SCAN single point with Bader charges (80 atoms, 4×4×4 k-mesh): 52 s on 16 vCPUs (Intel Xeon)."]}}